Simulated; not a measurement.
{"formula": "Zr5RhSb3", "space_group": "P6_3/mcm", "property": "electric field gradients and quadrupole couplings", "method": {"name": "r²SCAN", "program": "dft", "known_error": "In our tests on 74 crystals, 83 quadrupole couplings of various elements lay typically 10% from the measured ones, and within 25% four times in five, though small ones can be far off."}, "notes": ["The gradients are for atoms at rest. Vzz is the tensor's principal value of largest size. A coupling is the size of eQVzz/h, for the isotope's tabulated quadrupole moment Q (Stone, IAEA, INDC(NDS)-0833, 2021). A site's number counts its element's sites in the structure's order.", "Spin–orbit coupling is left out, which can move the gradients at and beside Sb. In our tests it moved some heavy elements' by next to nothing, and Bi's in Bi₂Se₃ by over half."], "caution": "Some of these results are doubtful; see the notes after them.", "values": {"sites": {"Zr1": {"Vzz_1e21_V_per_m2": -1.68, "asymmetry": 0.0, "isotope": "91Zr", "quadrupole_coupling_size_MHz": 7.16, "highest_NQR_line_MHz": 2.15}, "Zr2": {"Vzz_1e21_V_per_m2": -4.27, "asymmetry": 0.09, "isotope": "91Zr", "quadrupole_coupling_size_MHz": 18.2, "highest_NQR_line_MHz": 5.44}, "Rh": {"Vzz_1e21_V_per_m2": -7.96, "asymmetry": 0.0}, "Sb": {"Vzz_1e21_V_per_m2": 5.47, "asymmetry": 0.13, "Vzz_axis": "along c", "isotope": "121Sb", "quadrupole_coupling_size_MHz": 71.8, "highest_NQR_line_MHz": 21.5}}}, "structure": {"cell": {"a": 8.686, "c": 5.833}, "sites": [["Zr", "4d", "1/3", "2/3", 0], ["Zr", "6g", 0.2611, 0, 0.25], ["Rh", "2b", 0, 0, 0], ["Sb", "6g", 0.6107, 0, 0.25]], "relaxed_in": "r²SCAN", "starting_structure": "a guess, made by putting other elements into another crystal's structure, and relaxing or resizing it with learned potentials"}, "ground_state": {"method": "r²SCAN", "program": "dft", "energy_above_hull_meV_per_atom": 47, "magnetic_order": "none"}, "notes_on_the_results": {"notes": ["By Löwdin's projections, Sb's p orbital along the axis of Vzz holds 1.21 electrons, and the two across it 1.25 each on average. These counts move charge from anions to cations, so they compare only between sites with like neighbours, and to about 0.03 electron. In our tests an imbalance of under 0.2 electron followed the gradient poorly.", "At Zr1, Zr2 and Rh, a coarser mesh of k-points may change the gradient by up to a quarter, or by 0.04 × 10²¹ V/m² where it is small."]}, "run_times": {"this_property": ["r²SCAN single point with electric field gradients, 2 runs (18 atoms): 18 s (324 k-points) and 38 s (704 k-points) on 16 vCPUs (Intel Xeon).", "r²SCAN single point (18 atoms, 324 k-points): 32 s on 16 vCPUs (Intel Xeon).", "Together these used 23 vCPU-minutes."]}}